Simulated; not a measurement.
{"formula": "CaCo2GeP", "space_group": "I4mm", "property": "orbital make-up of the electronic states", "method": {"name": "r²SCAN, with Löwdin's projections of the states", "program": "our DFT code", "known_error": "In our tests on 61 crystals, our DFT code and VASP agreed within 0.05 eV on a centre and 1 point on a share nine times in ten, but another choice of orbitals often changes a share by 10 to 60% of itself, and typically moves a centre by 0.1 eV, or by 0.3 for an early metal's d and 0.7 for a metal's p."}, "notes": ["Our DFT code projects the states on free atoms' orbitals, made orthogonal by Löwdin's method, and our own script averages over energy, so counts and shares are approximate.", "A shell's centre is the mean energy of the middle 80% of its filled states, over all its element's atoms, and its marks are the means around their 10% and 90% points. Its count includes its share of the bonds, so a formally empty shell has one too.", "Energies are from the Fermi level, and states are counted down to −12 eV, or −17 for Ge 4s, Ge 4p and P 3p. A shell may have gaps between its marks, so its centre is a mean and needn't be a level. Weight in a distant band can pull a mark far out, and the centre too.", "Densities of states are of both spins, and are converged to about 5%, except beside narrow peaks and in dips. Those at the Fermi level are averaged over about 0.1 eV, so beside a steep edge they take in its tail.", "The rest of the states lies in shells that aren't named, such as most elements' outer s, or in no orbital, as between the atoms. Most metals' empty p shells aren't projected on, so their neighbours' counts and shares take in part of that weight.", "The empty d shell of Ca is projected on for the shares, and not for the counts.", "The d shell of Ca is wide enough to take in part of the neighbours' states, so its weight at the Fermi level can be too high.", "The remaining notes are on the crystal's structure and ground state.", "r²SCAN can give a metal moments that are too large, or that the real one lacks, and can choose the wrong order."], "caution": "The crystal's structure or ground state is in some doubt; see the notes after the results.", "structure": {"cell": {"a": 3.881, "c": 9.962}, "sites": [["Ca", "2a", 0, 0, 0], ["Co", "4b", 0, 0.5, 0.2387], ["Ge", "2a", 0, 0, 0.3671], ["P", "2a", 0, 0, 0.6337]], "relaxed_in": "r²SCAN", "starting_structure": "a calculated one from the Open Quantum Materials Database"}, "values": {"filled_shells": {"Co 3d": {"electrons_per_atom": 8.0, "centre_eV": -2.09, "lower_mark_eV": -4.2, "upper_mark_eV": -0.8}, "Ge 4s": {"electrons_per_atom": 1.5, "centre_eV": -9.25, "lower_mark_eV": -10.9, "upper_mark_eV": -4.4}, "Ge 4p": {"electrons_per_atom": 3.3, "centre_eV": -3.59, "lower_mark_eV": -6.3, "upper_mark_eV": -1.4}, "P 3p": {"electrons_per_atom": 3.9, "centre_eV": -4.73, "lower_mark_eV": -6.4, "upper_mark_eV": -2.1}}, "states_at_the_fermi_level_per_eV_per_atom": 0.45, "mean_states_per_eV_per_atom_in_ranges_from_the_fermi_level": {"−1.5 to 0 eV": 0.88, "−0.3 to 0 eV": 0.44, "0 to 0.3 eV": 0.47, "0 to 1.5 eV": 0.52}, "shares_at_the_fermi_level_percent": {"Co 3d": 58, "Ca 3d": 11, "Ge 4p": 11, "P 3p": 10, "Ge 4s": 1, "the rest": 9}, "states_at_the_fermi_level_per_eV_per_atom_of_its_element": {"Ca 3d": 0.26, "Co 3d": 0.66, "Ge 4s": 0.028, "Ge 4p": 0.24, "P 3p": 0.22}}, "ground_state": {"method": "r²SCAN", "program": "our DFT code", "energy_above_hull_meV_per_atom": 0, "magnetic_order": "antiferromagnetic", "kind_of_order_is_decided_in_this_method": false}, "notes_on_the_results": {"notes": ["Within 1.5 eV of the Fermi level the density of states, per eV and atom and averaged over about 0.1 eV, is highest (2.01) at the lower end of that range. Within 1.5 eV of the Fermi level it is lowest (0.32) at +1.35 eV.", "The remaining notes are on the crystal's structure and ground state.", "The magnetic order is undecided, since the lowest states are too close to rank with confidence.", "In its magnetic order, a distortion strains the crystal by up to 1.2%, which is averaged out in the structure that is given."]}, "run_times": {"this_property": ["Our DFT code, r²SCAN single point with density of states, 2 runs (10 atoms, 448 k-points, 2,352-point k-mesh for the density of states, spin-polarised): 1.8 to 2.4 min each on 16 vCPUs (AMD EPYC).", "Of these, the runs added for the analysis of the shells (methods run: r²SCAN) used 29 vCPU-minutes.", "Of these, the runs added for the analysis of the Fermi level (methods run: r²SCAN) used 38 vCPU-minutes.", "A calculation may also rest on runs that weren't added for it."]}}